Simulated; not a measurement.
{"formula": "NaMnPdO4", "space_group": "Imma", "property": "magnetic ground state among collinear orders", "method": {"name": "r²SCAN+U (U = 1.7 eV on Mn)", "program": "dft", "known_error": "On oxides and halides with a U in our tests, it told rightly whether a magnet has a net moment or is an antiferromagnet in 158 of 184, missed measured ordered moments by 0.3 μB on average, and gave an order to 10 of 11 that really have none. Its competing phases and elements may have used any of our builds. Put on one zero, their energies agreed within 0.13 meV per atom in nine of ten, but about one magnetic run in fifty ended in another state."}, "notes": ["The moments are spins alone, and a site's is that within a sphere whose radius is about 0.4 of its atom's shortest bond.", "A label such as O2 counts that element's sites, in the structure's order.", "In our tests on oxides, the gap in r²SCAN with a U missed measured ones by 0.5 eV on average, and was about as often too wide as too narrow."], "caution": "Some of these results are doubtful; see the notes after them.", "values": {"magnetic_order": "antiferromagnetic", "kind_of_order_is_decided_in_this_method": true, "net_moment_μB_per_formula_unit": 0.0, "site_moments_μB": {"Mn": [3.41, -3.41], "O2": [0.05, -0.05]}, "list_of_orders": [{"order": "spins opposed in all of the Mn–Mn pairs at 2.95 Å, half at 5.50 Å and all at 6.21 Å", "energy_meV_per_magnetic_atom": -32}, {"order": "the ground state's order (spins opposed in all of the Mn–Mn pairs at 2.95 Å, all at 5.50 Å and none at 6.21 Å)", "energy_meV_per_magnetic_atom": -32}, {"order": "spins opposed in all of the Mn–Mn pairs at 2.95 Å, none at 5.50 Å and none at 6.21 Å", "energy_meV_per_magnetic_atom": -31}, {"order": "spins opposed in half of the Mn–Mn pairs at 2.95 Å, none at 5.50 Å and none at 6.21 Å", "energy_meV_per_magnetic_atom": -16.6}, {"order": "parallel spins", "energy_meV_per_magnetic_atom": 0}]}, "structure": {"cell": {"a": 5.906, "b": 6.205, "c": 9.074}, "sites": [["Na", "4e", 0, 0.25, 0.6476], ["Mn", "4c", 0.25, 0.25, 0.25], ["Pd", "4a", 0, 0, 0], ["O", "8h", 0, 0.0447, 0.2216], ["O", "8i", 0.2173, 0.25, 0.0064]], "relaxed_in": "r²SCAN+U (U = 1.7 eV on Mn)", "starting_structure": "a calculated one from the Alexandria database"}, "ground_state": {"method": "r²SCAN+U", "program": "dft", "energy_above_hull_meV_per_atom": 73}, "notes_on_the_results": {"notes": ["By their coarse meshes of k-points, the list's energies can be several meV off.", "Spins are opposed in all of the Mn–Mn pairs at 2.95 Å. The spins form alternating (101) layers, 2.5 Å apart.", "This is the lowest state found from nine collinear starts. The list's distances and energies, per Mn, are from rougher runs with fewer k-points, on the structure relaxed from parallel spins. With the full k-points, and relaxed only where that promised a gain, this state lies 32 meV per Mn below parallel spins. Relaxing this order promised next to no gain, so its structure is the one to which the parallel start relaxed. The list leaves out further states, from −16.5 up.", "The electrons with a U may settle in several states, and this is the lowest that a search found in this cell."]}}